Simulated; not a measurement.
{"formula": "La6FeIn2", "space_group": "P-62m", "property": "relaxed structure and formation energy", "method": {"name": "r²SCAN", "program": "dft", "known_error": "On magnetic metals in our tests, it missed measured formation enthalpies by 0.08 eV per atom and volumes by 2% on average. Its competing phases and elements may have used any of our builds. Put on one zero, their energies agreed within 0.13 meV per atom in nine of ten, but about one magnetic run in fifty ended in another state."}, "notes": ["A learned potential took the relaxation's first steps, and DFT finished it. No distortion of lower symmetry was looked for, except any that an order of spins or orbitals brings, so the crystal may be unstable against one.", "The hull is built from a list of measured and predicted phases of these elements, in the same method. Most of those were relaxed by a learned potential and then loosely by DFT, which in a few left the potential's cell as it was.", "In our tests the cohesive energies of 22 transition metals missed by 0.4 eV per atom on average, and a compound carries its elements' errors in proportion.", "The states at the Fermi level are averaged over about 0.1 eV.", "A label such as La1 counts that element's sites, in the structure's order.", "The formation energy is relative to double hcp La, ferromagnetic bcc Fe and tetragonal In.", "Our list of phases has no other structure of this formula, so none was compared.", "r²SCAN puts the magnetic metals Cr, Fe and Co too low in energy beside many of their compounds, so one that has been made can seem unstable, most of all where that element is among its competing phases. In our tests, the formation energies of CoSb, Co₂P, Zr₂Co, HfCo₂, FeGe, FeSi and Cr₃Si lay about 0.1 to 0.2 eV per atom above measured ones, but those of Pt's alloys with Cr or Fe (CrPt₃, FePt, FePt₃ and Fe₃Pt) lay about as far below.", "r²SCAN can give a metal moments that are too large, or that the real one lacks, and can choose the wrong order."], "caution": "Some of these results are doubtful; see the notes after them.", "structure": {"cell": {"a": 8.437, "c": 4.669}, "sites": [["La", "3f", 0.4156, 0, 0], ["La", "3g", 0.774, 0, 0.5], ["Fe", "1a", 0, 0, 0], ["In", "2d", "1/3", "2/3", 0.5]], "relaxed_in": "r²SCAN", "before_relaxation": {"source": "a calculated one from the Alexandria database", "space_group": "P-62m", "cell": {"a": 8.999, "c": 3.953}, "sites": [["La", "3f", 0.3986, 0, 0], ["La", "3g", 0.774, 0, 0.5], ["Fe", "1a", 0, 0, 0], ["In", "2d", "1/3", "2/3", 0.5]]}}, "values": {"formation_energy_eV_per_atom": -0.276, "energy_above_hull_meV_per_atom": 72, "cohesive_energy_eV_per_atom": 3.95, "band_gap_eV": 0.0, "states_at_fermi_level_per_eV_per_atom": 0.62, "unenhanced_sommerfeld_coefficient_mJ_per_K2_per_mol_of_atoms": 1.45, "density_g_per_cm3": 6.46, "volume_Å3_per_atom": 31.98, "magnetic_order": "antiferromagnetic", "kind_of_order_is_decided_in_this_method": true, "net_moment_μB_per_formula_unit": 0.0, "dimensions_of_bonding": 3, "is_polar": false, "nearest_neighbours_Å": {"La–Fe": 3.01, "La–In": 3.36}, "neighbours": {"La1": "4 In at 3.45 Å, 1 Fe at 3.51 Å and 6 La (2 at 3.82 and 4 at 3.83 Å)", "La2": "2 Fe at 3.01 Å, 8 La (2 at 3.30, 2 at 3.82 and 4 at 3.83 Å) and 2 In at 3.36 Å", "Fe": "9 La (6 at 3.01 and 3 at 3.51 Å)", "In": "9 La (3 at 3.36 and 6 at 3.45 Å) [tricapped trigonal prism]"}, "lowest_mixture_of_other_formulas": [{"formula": "La3In", "space_group": "P6_3/mmc", "share_of_atoms": 0.889, "formation_energy_eV_per_atom": -0.392, "structure_is_by_analogy": true}, {"formula": "Fe", "share_of_atoms": 0.111}], "energy_above_that_mixture_meV_per_atom": 72}, "notes_on_the_results": {"notes": ["The crystal's relaxation moved far from the starting structure.", "The La₃In in the mixture lies 6 meV per atom below a measured form, which is in space group Pm-3m (COD 1538828).", "In its magnetic order, a distortion shifts atoms by up to 0.02 Å, which is averaged out in the structure that is given."]}, "run_times": {"relaxation_and_ground_state": ["The learned potential PET-OMat, first guess at the structure, which DFT may not use (9 atoms): 9 s on 4 vCPUs (Intel Xeon).", "r²SCAN single point, 10 runs (9 atoms): from 41 s (250 k-points, light settings) to 2.8 min (360 k-points, spin-polarised, light settings) on 4 vCPUs, summing to 17 min.", "r²SCAN single point, 17 runs (spin-polarised): from 22 s (18 atoms, 5×5×5 k-mesh, light settings) to 8.2 min (36 atoms, 120 k-points, light settings) on 16 vCPUs, summing to 32 min.", "r²SCAN relaxation, 6 runs (spin-polarised): from 44 s (18 atoms, 72 k-points, 2 steps) to 5.4 min (36 atoms, 32 k-points, 5 steps) on 16 vCPUs (Intel Xeon), summing to 17 min.", "r²SCAN single point with band energies (18 atoms, 180 k-points, bands at 72 k-points, spin-polarised): 3.6 min on 16 vCPUs (Intel Xeon).", "Together these used 15 vCPU-hours."]}}